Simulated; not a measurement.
{"formula": "Mg5Rh4In", "space_group": "P4/mmm", "property": "electric field gradients and quadrupole couplings", "method": {"name": "r²SCAN", "program": "dft", "known_error": "In our tests on 74 crystals, 83 quadrupole couplings of various elements lay typically 10% from the measured ones, and within 25% four times in five, though small ones can be far off."}, "notes": ["The gradients are for atoms at rest. Vzz is the tensor's principal value of largest size. A coupling is the size of eQVzz/h, for the isotope's tabulated quadrupole moment Q (Stone, IAEA, INDC(NDS)-0833, 2021). A site's number counts its element's sites in the structure's order.", "Spin–orbit coupling is left out, which can move the gradients at and beside In. In our tests it moved some heavy elements' by next to nothing, and Bi's in Bi₂Se₃ by over half."], "caution": "Some of these results are doubtful; see the notes after them.", "structure": {"cell": {"a": 3.145, "c": 16.299}, "sites": [["Mg", "1a", 0, 0, 0], ["Mg", "2g", 0, 0, 0.1851], ["Mg", "2g", 0, 0, 0.3671], ["Rh", "2h", 0.5, 0.5, 0.0926], ["Rh", "2h", 0.5, 0.5, 0.2802], ["In", "1d", 0.5, 0.5, 0.5]], "relaxed_in": "r²SCAN", "starting_structure": "a calculated one from the Alexandria database"}, "values": {"sites": {"Mg1": {"Vzz_1e21_V_per_m2": 0.11, "asymmetry": 0.0, "isotope": "25Mg", "quadrupole_coupling_size_MHz": 0.526, "highest_NQR_line_MHz": 0.158}, "Mg2": {"Vzz_1e21_V_per_m2": -0.13, "asymmetry": 0.0, "isotope": "25Mg", "quadrupole_coupling_size_MHz": 0.64, "highest_NQR_line_MHz": 0.192}, "Mg3": {"Vzz_1e21_V_per_m2": 0.79, "asymmetry": 0.0, "isotope": "25Mg", "quadrupole_coupling_size_MHz": 3.81, "highest_NQR_line_MHz": 1.14}, "Rh1": {"Vzz_1e21_V_per_m2": -0.92, "asymmetry": 0.0}, "Rh2": {"Vzz_1e21_V_per_m2": 3.98, "asymmetry": 0.0}, "In": {"Vzz_1e21_V_per_m2": 0.21, "asymmetry": 0.0, "Vzz_axis": "along c", "isotope": "115In", "quadrupole_coupling_size_MHz": 3.97, "highest_NQR_line_MHz": 0.662}}}, "ground_state": {"method": "r²SCAN", "program": "dft", "energy_above_hull_meV_per_atom": 68, "magnetic_order": "none"}, "notes_on_the_results": {"notes": ["At In, a coarser mesh of k-points changes the gradient by 9%.", "By Löwdin's projections, In's p orbital along the axis of Vzz holds 1.06 electrons, and the two across it 0.84 each on average. These counts move charge from anions to cations, so they compare only between sites with like neighbours, and to about 0.03 electron. In our tests such counts followed large changes of a gradient, but not always those of about 10%.", "At Mg1, Mg2, Mg3, Rh1 and Rh2, a coarser mesh of k-points may change the gradient by up to a quarter, or by 0.04 × 10²¹ V/m² where it is small."]}, "run_times": {"this_property": ["r²SCAN single point with electric field gradients (10 atoms, 2,592 k-points): 13 s on 16 vCPUs (AMD EPYC).", "r²SCAN single point with electric field gradients (10 atoms, 1,176 k-points): 19 s on 4 vCPUs (AMD EPYC).", "r²SCAN single point (10 atoms, 512 k-points): 18 s on 4 vCPUs (AMD EPYC).", "Together these used 5.9 vCPU-minutes."]}}